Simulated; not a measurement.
{"formula": "TaNb2Pt3", "space_group": "Pmma", "property": "optical response and colour of a metal", "method": {"name": "r²SCAN", "program": "dft", "known_error": "In our tests on 21 metals, its reflectance near 633 nm missed the measured one by 4 percentage points in the median, but by 19 to 28 in copper, TiN and AuAl₂, and in an earlier test by 38 in VN."}, "notes": ["The spectrum is that of independent particles, without local fields or spin–orbit coupling. The free electrons' damping isn't calculated, but taken as 0.1 eV. The transitions between bands are smeared by 0.1 eV, and their lifetimes, which would smooth peaks and dips, are left out.", "A reflectance is a flat surface's at normal incidence, and the colour is that of its mirror reflection in daylight. They and ε are means over polarisations. The film is free-standing and has that mean ε, and the sunlight is AM1.5G. The sphere is far smaller than the wavelength, and a value for a range is a mean over photon energy.", "The lowest plasmon is taken as the first energy at which ε₁ rises through zero with an ε₂ under 2, or under 5 if that zero is sharp. The strongest peak of energy loss can lie far higher. Over 8 eV ε₁ often grazes zero, so the plasmon can be many eV wide, and another zero could have counted. Its energy hasn't been tested against measurement."], "structure": {"cell": {"a": 13.905, "b": 2.797, "c": 4.987}, "sites": [["Ta", "2e", 0.25, 0, 0.0046], ["Nb", "4i", 0.0814, 0, 0.3455], ["Pt", "2f", 0.25, 0.5, 0.5027], ["Pt", "4j", 0.0847, 0.5, 0.8452]], "relaxed_in": "r²SCAN", "starting_structure": "a calculated one from the Open Quantum Materials Database"}, "values": {"unscreened_plasma_energy_of_free_electrons_eV": 4.81, "least_unscreened_plasma_energy_over_polarisations_eV": 3.2, "polarisation_of_plasmon_and_onset": "along b", "lowest_plasmon_eV": 13.72, "interband_onset_eV": null, "reflectance_percent": {"450 nm": 55, "550 nm": 63, "633 nm": 64, "650 nm": 64}, "permittivity_at_633_nm": {"ε1": -5.8, "ε2": 34}, "interband_ε2": {"0.5 eV": 59, "0.75 eV": 55, "1 eV": 55, "1.25 eV": 45, "1.5 eV": 39, "2 eV": 32, "3 eV": 15, "5 eV": 14}, "plasmonic_quality_−ε1/ε2_at_633_nm": 0.17, "colour_CIELAB": {"L*": 83, "a*": -2, "b*": 7, "C*": 7}, "sunlight_absorbed_by_an_opaque_piece_percent": 36, "daylight_through_a_10_nm_film_percent": 15, "width_of_hyperbolic_range_eV": 0.0, "absorption_of_a_small_sphere_in_water_um2_per_um3": {"400 to 700 nm": 13, "700 to 1350 nm": 3.4}, "mean_interband_ε2_from_800_to_2500_nm": 50}, "ground_state": {"method": "r²SCAN", "program": "dft", "energy_above_hull_meV_per_atom": 0, "magnetic_order": "none"}, "notes_on_the_results": {"notes": ["The free electrons' plasma energy is 4.81 eV (3.2 along a, 6.5 along b and 4.1 along c). The plasmon is given for light polarised along b, where the crystal conducts best. That polarisation's ε₁ first rises through zero at 1.28 eV, but with an ε₂ of 37 that is too damped to count as a plasmon. The lowest zero that is sharp, or has little loss, is the plasmon at 13.72 eV.", "For light polarised along b, the ε₂ of the transitions between bands is already over 1 at 0.3 eV, the lowest energy that is looked at, so no onset is given. A clear window, in which it stays under 1 just above the plasmon, is looked for only where the plasmon lies under 5 eV.", "At 633 nm, depending on the polarisation, it reflects 63% along a, 70% along b and 60% along c, a contrast of 10 points.", "The absorption of a small sphere of it in water has no strong, clear peak between 0.5 and 5 eV, but rises to 38 μm² per μm³ by 5 eV. The sphere's plasmon needs ε₁ near −3.5 and a small ε₂.", "From 2.83 eV to 4.92 eV, ε₁ is negative for one polarisation and positive for another, and that is the widest of several such stretches. But to count as hyperbolic it has to be larger in size than ε₂ in both, and no such range is 0.05 eV wide. Within that stretch it comes nearest at 4.22 eV, where ε is 0.41 + 13i along a, −4.0 + 17i along b and 3.4 + 14i along c."]}, "run_times": {"this_property": ["r²SCAN single point with independent-particle optics (12 atoms, 336 k-points, 168-point k-mesh for the optics, 215 bands, k·p interpolation between the k-points): 4.6 min on 4 vCPUs (AMD EPYC)."]}}